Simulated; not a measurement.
{"formula": "C14H10O2", "space_group": "P-1", "property": "orbital make-up of the electronic states", "method": {"name": "r²SCAN+rVV10, with Löwdin's projections of the states", "program": "our DFT code", "known_error": "In our tests on 61 crystals, our DFT code and VASP agreed within 0.05 eV on a centre and 1 point on a share nine times in ten, but another choice of orbitals often changes a share by 10 to 60% of itself, and typically moves a centre by 0.1 eV, or by 0.3 for an early metal's d and 0.7 for a metal's p."}, "notes": ["Our DFT code projects the states on free atoms' orbitals, made orthogonal by Löwdin's method, and our own script averages over energy, so counts and shares are approximate.", "A shell's centre is the mean energy of the middle 80% of its filled states, over all its element's atoms, and its marks are the means around their 10% and 90% points. Its count includes its share of the bonds, so a formally empty shell has one too.", "What a shell has below the lowest energy that is counted, as in the 2s bands of N, O and F, is left out, so its count can be short.", "Energies are from the valence-band top, and states are counted down to −12 eV. A shell may have gaps between its marks, so its centre is a mean and needn't be a level. Weight in a distant band can pull a mark far out, and the centre too.", "The shares of the highest filled and the lowest empty state are means over any states that are degenerate with them. Those within 0.3 eV can differ, since a flatter band nearby can outweigh that state.", "The rest of the states lies in shells that aren't named, such as most elements' outer s, or in no orbital, as between the atoms."], "caution": "The crystal's structure or ground state is in some doubt; see the notes after the results.", "structure": {"cell": {"a": 7.22, "b": 8.796, "c": 9.162, "alpha": 68.99, "beta": 84.75, "gamma": 61.31}, "sites": [["C", "2i", 0.1917, 0.3566, 0.2246], ["C", "2i", 0.2229, 0.1788, 0.3482], ["C", "2i", 0.2315, 0.2585, 0.5949], ["C", "2i", 0.2322, 0.1484, 0.5071], ["C", "2i", 0.2431, 0.0323, 0.3052], ["C", "2i", 0.2453, 0.1387, 0.7743], ["C", "2i", 0.253, 0.9793, 0.6186], ["C", "2i", 0.258, -0.0332, 0.7766], ["C", "2i", 0.2642, 0.867, 0.4137], ["C", "2i", 0.268, 0.8357, 0.5762], ["C", "2i", 0.2731, 0.8097, 0.8974], ["C", "2i", 0.2833, 0.6765, 0.7001], ["C", "2i", 0.2839, 0.6667, 0.8541], ["C", "2i", 0.28, 0.7897, 0.0659], ["H", "2i", 0.0417, 0.4731, 0.2317], ["H", "2i", 0.148, 0.91, 0.0848], ["H", "2i", 0.1912, 0.3497, 0.1081], ["H", "2i", 0.2733, 0.6651, 0.1417], ["H", "2i", 0.2398, 0.055, 0.1808], ["H", "2i", 0.2789, 0.7585, 0.3756], ["H", "2i", 0.2911, 0.5628, 0.6736], ["H", "2i", 0.294, 0.5436, 0.9467], ["H", "2i", 0.3176, 0.3858, 0.241], ["H", "2i", 0.4257, 0.7823, 0.1016], ["O", "2i", 0.2269, 0.4079, 0.5502], ["O", "2i", 0.244, 0.19, 0.8814]], "relaxed_in": "r²SCAN+rVV10", "starting_structure": "a measured one from the Crystallography Open Database"}, "values": {"filled_shells": {"C 2p": {"electrons_per_atom": 2.7, "centre_eV": -4.81, "lower_mark_eV": -8.6, "upper_mark_eV": -1.3}, "H 1s": {"electrons_per_atom": 0.7, "centre_eV": -5.09, "lower_mark_eV": -8.9, "upper_mark_eV": -3.1}, "O 2p": {"electrons_per_atom": 4.5, "centre_eV": -3.87, "lower_mark_eV": -7.0, "upper_mark_eV": -0.3}}, "shares_within_0.3_eV_of_the_valence_band_top_percent": {"O 2p": 49, "C 2p": 45, "H 1s": 1, "the rest": 4}, "shares_within_0.3_eV_of_the_conduction_band_bottom_percent": {"C 2p": 63, "O 2p": 33, "H 1s": 1, "the rest": 3}, "shares_of_the_highest_filled_state_percent": {"O 2p": 63, "C 2p": 31, "H 1s": 1, "the rest": 5}, "shares_of_the_lowest_empty_state_percent": {"C 2p": 60, "O 2p": 36, "H 1s": 1, "the rest": 3}}, "ground_state": {"method": "r²SCAN+rVV10", "program": "our DFT code", "energy_above_hull_meV_per_atom": 193, "magnetic_order": "none"}, "notes_on_the_results": {"notes": ["The remaining notes are on the crystal's structure and ground state.", "The crystal's relaxation moved far from the starting structure.", "Its volume ends 10% smaller and its cell's c ends 7% shorter than in the measured structure from which it began. The calculation leaves out thermal and zero-point expansion.", "In our tests on crystals of molecules, so narrow a gap in r²SCAN+rVV10 was typically 25 to 40% narrower than HSE06's, which may itself be too narrow."]}, "run_times": {"this_property": ["Our DFT code, r²SCAN+rVV10 single point with density of states (52 atoms, 48 k-points, 504-point k-mesh for the density of states): 80 s on 16 vCPUs (AMD EPYC)."]}}